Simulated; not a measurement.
{"formula": "MnAlO(PO4)", "space_group": "P2_1/c", "property": "Bader charges", "method": {"name": "r²SCAN+U (U = 1.7 eV on Mn), with Bader's analysis of the density", "program": "our DFT code", "known_error": "In our tests on over 100 crystals, our DFT code's and VASP's mean charges of an element differed by 0.01 e in the median, and by about 0.3 e at most, in perchlorates, where our DFT code's match a calculation with all the electrons."}, "notes": ["Sites are numbered by element in the order of the structure's list, and are given only where an element's atoms differ by 0.05 e or more.", "A Bader charge is not an oxidation state: in a salt it's usually smaller, and in an alloy it also counts how the atoms share the space.", "Our own script averages the atoms' charges, and gives any maximum of the density on a bond between two like atoms of a non-metal or metalloid to those atoms.", "The remaining notes are on the crystal's structure and ground state.", "In our tests on oxides of divalent Mn or Ni, the gap in r²SCAN with a U was mostly too narrow, by up to 1.8 eV.", "r²SCAN+U can choose the wrong magnetic order, or give one to a crystal that really has none."], "structure": {"cell": {"a": 7.203, "b": 10.587, "c": 5.548, "beta": 97.37}, "sites": [["Mn", "4e", 0.0172, 0.1446, 0.1201], ["Al", "4e", 0.3586, 0.1739, 0.5715], ["P", "4e", 0.2256, 0.5955, 0.9237], ["O", "4e", 0.092, 0.6801, 0.0472], ["O", "4e", 0.1247, 0.5448, 0.6819], ["O", "4e", 0.2689, 0.2319, 0.2857], ["O", "4e", 0.2852, 0.0157, 0.5945], ["O", "4e", 0.3968, 0.6729, 0.8767]], "relaxed_in": "r²SCAN+U (U = 1.7 eV on Mn)", "starting_structure": "a guess, made by putting other elements into another crystal's structure, and relaxing or resizing it with learned potentials"}, "values": {"mean_charges_e": {"Mn": 1.59, "Al": 2.58, "P": 3.91, "O": -1.62}, "charges_of_unlike_sites_e": {"O1": -1.57, "O2": -1.56, "O3": -1.66, "O4": -1.65, "O5": -1.64}, "mean_basin_volumes_Å3": {"Mn": 11.3, "Al": 3.5, "P": 2.7, "O": 16.5}}, "ground_state": {"method": "r²SCAN+U", "program": "our DFT code", "energy_above_hull_meV_per_atom": 0, "magnetic_order": "antiferromagnetic"}, "notes_on_the_results": {"notes": ["The basins leave out 4% of the cell, where the density is under 0.001 electrons per bohr³."]}, "run_times": {"this_property": ["Our DFT code, r²SCAN+U single point with Bader charges (32 atoms, 108 k-points, spin-polarised): 1.8 min on 16 vCPUs (AMD EPYC)."]}}